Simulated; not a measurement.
{"formula": "Sn3Sb2Se6", "space_group": "P-3", "property": "relaxed structure and formation energy", "method": {"name": "r²SCAN+rVV10", "program": "dft", "known_error": "On compounds with a large volume per atom in our tests, it missed measured formation enthalpies by 0.06 eV per atom and volumes by 1.7% on average. Its competing phases and elements may have used one too. Put on one zero, their energies agreed within 0.13 meV per atom in nine of ten, but about one magnetic run in fifty ended in another state."}, "notes": ["The values with spin–orbit coupling rest on a further run, with no atom moved. All the others leave it out.", "The hull is built from a list of measured and predicted phases of these elements, in the same method. Most of those were relaxed by a learned potential and then loosely by DFT, which in a few left the potential's cell as it was.", "A label such as Sn1 counts that element's sites, in the structure's order.", "The formation energy is relative to grey Sn, rhombohedral Sb and trigonal Se.", "Our list of phases has no other structure of this formula, so none was compared."], "caution": "Some of these results are doubtful; see the notes after them.", "structure": {"cell": {"a": 7.335, "c": 6.886}, "sites": [["Sn", "1a", 0, 0, 0], ["Sn", "2d", "1/3", "2/3", 0.4506], ["Sb", "2d", "1/3", "2/3", 0.952], ["Se", "6g", 0.0634, 0.3492, 0.7382]], "relaxed_in": "r²SCAN+rVV10", "before_relaxation": {"source": "a calculated one from the Alexandria database", "space_group": "P-3", "cell": {"a": 7.255, "c": 7.26}, "sites": [["Sn", "1a", 0, 0, 0], ["Sn", "2d", "1/3", "2/3", 0.4984], ["Sb", "2d", "1/3", "2/3", 0.9846], ["Se", "6g", 0.0269, 0.3555, 0.7605]]}}, "values": {"formation_energy_eV_per_atom": -0.296, "energy_above_hull_meV_per_atom": 96, "cohesive_energy_eV_per_atom": 3.22, "band_gap_eV": 0.0, "states_at_fermi_level_per_eV_per_atom": 0.02, "unenhanced_sommerfeld_coefficient_mJ_per_K2_per_mol_of_atoms": 0.06, "density_g_per_cm3": 5.56, "volume_Å3_per_atom": 29.17, "magnetic_order": "none", "formation_energy_with_spin_orbit_eV_per_atom": -0.287, "band_gap_with_spin_orbit_eV": 0.0, "states_at_fermi_level_with_spin_orbit_per_eV_per_atom": 0.04, "dimensions_of_bonding": 3, "is_polar": false, "nearest_neighbours_Å": {"Sb–Se": 2.63, "Sn–Se": 2.94}, "neighbours": {"Sn1": "6 Se at 2.97 Å [SnSe₆ octahedron]", "Sn2": "6 Se (3 at 2.94 and 3 at 3.14 Å) and 2 Sb at 3.43 and 3.45 Å [SnSe₆ octahedron, angles 80 to 104°]", "Sb": "3 Se at 2.63 Å and 2 Sn at 3.43 and 3.45 Å [SbSe₃, with angles of 92°]", "Se": "1 Sb at 2.63 Å and 3 Sn (1 at 2.94, 1 at 2.97 and 1 at 3.14 Å)"}, "lowest_mixture_of_other_formulas": [{"formula": "SnSe", "space_group": "Pnma", "share_of_atoms": 0.545, "formation_energy_eV_per_atom": -0.478, "structure_is_from": "the Materials Project"}, {"formula": "Sb2Se3", "space_group": "Pnma", "share_of_atoms": 0.455, "formation_energy_eV_per_atom": -0.289, "structure_is_from": "the Materials Project"}], "energy_above_that_mixture_meV_per_atom": 96}, "notes_on_the_results": {"notes": ["DFT reaches this structure both by itself and after a learned potential has taken the relaxation's first steps. No distortion of lower symmetry was looked for, except any that an order of spins or orbitals brings, so the crystal may be unstable against one.", "The states at the Fermi level are averaged over about 0.1 eV. Its bands overlap so little that this average may be what gives it most of them, so they and the Sommerfeld coefficient are only rough.", "Through its 6 Se, Sn1 shares corners with 12 Sn (Sn–Se–Sn 118 to 148°) and 6 Sb. Through its 6 Se, Sn2 shares a face with 1 Sb, edges with 3 Sn, and corners with 6 Sn (Sn–Se–Sn 118 to 148°) and 3 Sb. Through its 3 Se, Sb shares a face with 1 Sn, and corners with 6 Sn.", "No moments survive from a start with parallel spins.", "It has no gap, as the valence and conduction bands overlap, by at least 0.17 eV.", "With spin–orbit coupling it has no gap, as the valence and conduction bands overlap by at least 0.23 eV. Without it there is none, as they overlap by at least 0.17 eV. The two overlaps come from different k-points, so a change in them needn't all be the coupling's.", "Its bands, in r²SCAN+rVV10, touch or overlap only slightly, and that functional can close a real gap."]}, "run_times": {"relaxation_and_ground_state": ["The learned potential PET-MAD, first guess at the structure, which DFT may not use (11 atoms): 13 s on 4 vCPUs (Intel Xeon).", "r²SCAN+rVV10 single point, 3 runs (11 atoms): from 7 s (5×5×5 k-mesh, light settings) to 14 s (4×4×4 k-mesh, spin-polarised) on 4 vCPUs (AMD EPYC), summing to 34 s.", "r²SCAN+rVV10 single point (11 atoms, 5×5×5 k-mesh, spin-polarised, light settings): 7 s on 16 vCPUs (AMD EPYC).", "r²SCAN+rVV10 relaxation, 4 runs (11 atoms): from 8 s (4×4×4 k-mesh, 5 steps) to 19 s (150 k-points, 8 steps) on 16 vCPUs (AMD EPYC), summing to 55 s.", "r²SCAN+rVV10 single point with band energies, 3 runs (11 atoms, 150 k-points): from 10 s (bands at 33 k-points) to 16 s (bands at 134 k-points) on 16 vCPUs (AMD EPYC), summing to 38 s.", "r²SCAN+rVV10 single point with density of states (11 atoms, 80 k-points, 640-point k-mesh for the density of states): 11 s on 16 vCPUs (AMD EPYC).", "r²SCAN+rVV10+SOC single point with density of states (11 atoms, 80 k-points, 640-point k-mesh for the density of states): 39 s on 16 vCPUs (AMD EPYC).", "r²SCAN+rVV10+SOC single point with band energies (11 atoms, 80 k-points, bands at 8 k-points): 16 s on 16 vCPUs (AMD EPYC).", "Together these used 47 vCPU-minutes."]}}